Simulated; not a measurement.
{"material": "amorphous Si₀.₉Al₀.₁O₁.₉₅ on GaN", "family": "amorphous insulators on GaN and silicon carbide", "design": {"channel": "GaN", "host": "Si", "guest": "Al", "share": 0.1, "nitrogen": 0}, "what": "one cell of amorphous Si₀.₉Al₀.₁O₁.₉₅", "formula": "Al4O78Si36", "method": "Quenched from the melt with the learned potential PET-MAD, which also gave the vibrations, and relaxed with its cell in r²SCAN (our DFT code). The gap with vibrations is from one snapshot, so its difference from the gap at rest is noisy. A gap is at Γ. It passes over one filled level for every 20 anions, and up to as many empty ones that are spread over fewer than ten atoms. The optical permittivity is from r²SCAN in VASP.", "check_against_measurements": {"summary": "Barriers for holes were compared with 18 photoemission values from three groups, mostly of simple oxides on GaN. A change of insulator within one group's values was 0.63 eV off, against 1.03 eV for predicting no change, but among the metal oxides alone it was hardly better than predicting no change. Barriers for electrons failed the same check (1.6 eV off, no better than no change), and oxynitrides, the interface's own dipole and the other properties are unchecked.", "properties": {"barrier for holes": {"bar": "missed, with an error in a change of 0.63 eV, where 0.5 was allowed and predicting no change gives 1.03", "least_change_taken_as_resolved": "0.65 eV"}}, "failed": {"barrier for electrons": "an error in a change of 1.63 eV, against a bar of 0.50 and 1.60 for predicting no change"}}, "caveats": ["The hybrid's gaps of these glasses can miss those of real films by about 2 eV either way. Silica's is 9.9 eV against a measured 8.9 (Afanas'ev and Stesmans, 2000), and MgO's barriers on GaN are 2.3 eV for holes and 0.1 for electrons, against a measured 1.2 and 2.8 (Supardan and colleagues, 2019)."], "caution": "Some of these results are doubtful; see the notes after them.", "quench_ps": 13.8, "partly_crystallised": false, "density_g_cm3": 2.317, "optical_permittivity_zz": 2.212, "gap_ev": {"r2scan": 5.45, "hse06": 6.563, "dielectric_dependent_pbe0": 9.453, "dielectric_dependent_pbe0_with_vibrations": 8.879}, "cations": {"Al": {"anions_around": 4.0, "median_bond_angstrom": 1.753}, "Si": {"anions_around": 4.0, "median_bond_angstrom": 1.62}}, "largest_force_left_ev_angstrom": 0.035, "structure_from_learned_potential": {"lattice_angstrom": [[11.946, 0.0, 0.0], [0.0, 11.946, 0.0], [0.0, 0.0, 11.946]], "sites_fractional": [["O", 0.6511, 0.8832, 0.3936], ["Si", 0.0747, 0.7574, 0.6676], ["O", 0.3919, 0.0413, 0.9836], ["O", 0.7532, 0.3634, 0.224], ["Si", 0.5145, 0.554, 0.4132], ["O", 0.9993, 0.4681, 0.6948], ["Si", 0.679, 0.5467, 0.7795], ["O", 0.6062, 0.7517, 0.1795], ["O", 0.7167, 0.653, 0.8689], ["Al", 0.8293, 0.6134, 0.9792], ["O", 0.169, 0.9734, 0.0773], ["O", 0.1979, 0.1534, 0.901], ["O", 0.3556, 0.6169, 0.6825], ["O", 0.1788, 0.7725, 0.7594], ["O", 0.1498, 0.6598, 0.6017], ["O", 0.919, 0.2181, 0.3301], ["O", 0.0895, 0.8129, 0.1959], ["O", 0.8088, 0.3836, 0.4303], ["Si", 0.6253, 0.9272, 0.6763], ["Si", 0.0569, 0.0147, 0.6232], ["O", 0.1234, 0.1783, 0.3189], ["O", 0.4379, 0.795, 0.0575], ["O", 0.5713, 0.5807, 0.7071], ["O", 0.3757, 0.5642, 0.1238], ["O", 0.5478, 0.2298, 0.7023], ["Si", 0.5985, 0.1399, 0.7881], ["Si", 0.503, 0.1058, 0.0184], ["O", 0.8139, 0.2951, 0.0154], ["Si", 0.6205, 0.7838, 0.4881], ["Al", 0.5712, 0.0011, 0.3374], ["O", 0.5463, 0.6847, 0.4356], ["Si", 0.3389, 0.4458, 0.0646], ["O", 0.1184, 0.2805, 0.721], ["Al", 0.8049, 0.8455, 0.4119], ["Si", 0.7453, 0.4482, 0.3292], ["O", 0.4015, 0.5429, 0.3397], ["O", 0.1886, 0.9688, 0.3136], ["Si", 0.8769, 0.6615, 0.2358], ["O", 0.9206, 0.0637, 0.6682], ["Si", 0.8916, 0.1858, 0.0319], ["O", 0.7568, 0.9115, 0.1734], ["O", 0.1389, 0.6701, 0.0296], ["O", 0.7117, 0.002, 0.605], ["Si", 0.5535, 0.4621, 0.9694], ["O", 0.614, 0.3922, 0.0659], ["Si", 0.651, 0.7786, 0.8668], ["O", 0.2829, 0.105, 0.463], ["Si", 0.1125, 0.685, 0.1634], ["O", 0.4177, 0.2609, 0.5324], ["Si", 0.7083, 0.0382, 0.1496], ["Si", 0.342, 0.6172, 0.2442], ["O", 0.0037, 0.0238, 0.2238], ["O", 0.1759, 0.5691, 0.814], ["O", 0.5405, 0.5973, 0.989], ["O", 0.4271, 0.416, 0.9646], ["Si", 0.424, 0.274, 0.6664], ["Si", 0.48, 0.8127, 0.1858], ["O", 0.7979, 0.5031, 0.0585], ["O", 0.7952, 0.5318, 0.7146], ["O", 0.4795, 0.5015, 0.531], ["O", 0.7487, 0.7523, 0.5137], ["O", 0.8112, 0.178, 0.5149], ["Si", 0.3677, 0.2289, 0.185], ["O", 0.1429, 0.0648, 0.7108], ["O", 0.9873, 0.3084, 0.5357], ["O", 0.3937, 0.7403, 0.2594], ["O", 0.5566, 0.8451, 0.5929], ["O", 0.9309, 0.5845, 0.8827], ["O", 0.3234, 0.2046, 0.7249], ["O", 0.3362, 0.3598, 0.1645], ["Si", 0.1979, 0.178, 0.7706], ["Si", 0.8237, 0.0505, 0.5529], ["Si", 0.8689, 0.1572, 0.7816], ["O", 0.8143, 0.0953, 0.0914], ["O", 0.2657, 0.1591, 0.1386], ["O", 0.3322, 0.6559, 0.9206], ["O", 0.6964, 0.8257, 0.9832], ["O", 0.6694, 0.0846, 0.2681], ["O", 0.6965, 0.8481, 0.7626], ["Si", 0.9254, 0.5684, 0.7486], ["Si", 0.4036, 0.1638, 0.4376], ["O", 0.5573, 0.1721, 0.9108], ["Si", 0.2292, 0.6489, 0.7156], ["Si", 0.7129, 0.8015, 0.115], ["O", 0.2068, 0.627, 0.243], ["O", 0.9959, 0.619, 0.1903], ["O", 0.2218, 0.4719, 0.0022], ["O", 0.4182, 0.4049, 0.7083], ["O", 0.5181, 0.7629, 0.8606], ["O", 0.0779, 0.0558, 0.4975], ["O", 0.608, 0.0276, 0.0588], ["O", 0.8999, 0.2774, 0.7334], ["O", 0.9243, 0.1401, 0.9042], ["O", 0.6362, 0.4471, 0.8602], ["O", 0.3954, 0.2223, 0.3167], ["Si", 0.8855, 0.273, 0.4496], ["Si", 0.1711, 0.0758, 0.396], ["Al", 0.2528, 0.0785, 0.0178], ["Si", 0.4537, 0.5256, 0.6592], ["O", 0.5556, 0.015, 0.751], ["O", 0.9938, 0.2125, 0.1189], ["O", 0.4812, 0.1974, 0.1162], ["O", 0.4877, 0.9341, 0.2373], ["O", 0.6189, 0.4843, 0.362], ["O", 0.9596, 0.6914, 0.6987], ["O", 0.871, 0.9642, 0.4644], ["Si", 0.1167, 0.9465, 0.197], ["Si", 0.0095, 0.159, 0.2457], ["O", 0.8158, 0.7057, 0.1087], ["O", 0.7368, 0.1381, 0.7833], ["Si", 0.4516, 0.6998, 0.9637], ["Si", 0.7469, 0.3852, 0.091], ["Si", 0.2116, 0.5939, 0.9435], ["Si", 0.006, 0.3353, 0.6691], ["O", 0.0422, 0.8803, 0.6229], ["O", 0.8093, 0.5629, 0.2951], ["O", 0.5015, 0.0724, 0.4412], ["O", 0.874, 0.7705, 0.3104]]}, "structure_after_r2scan": {"lattice_angstrom": [[11.898, 0.209, 0.017], [0.209, 12.076, -0.285], [0.017, -0.285, 11.819]], "sites_fractional": [["O", 0.6449, 0.8816, 0.3943], ["Si", 0.0692, 0.7554, 0.6644], ["O", 0.3945, 0.0451, 0.9844], ["O", 0.7685, 0.3659, 0.2194], ["Si", 0.5171, 0.5556, 0.414], ["O", 0.0004, 0.4641, 0.6897], ["Si", 0.6808, 0.5429, 0.7764], ["O", 0.6088, 0.7578, 0.1771], ["O", 0.7166, 0.6502, 0.8673], ["Al", 0.8324, 0.6099, 0.9764], ["O", 0.1739, 0.9743, 0.0738], ["O", 0.1937, 0.1518, 0.9043], ["O", 0.3557, 0.6196, 0.6727], ["O", 0.1708, 0.7678, 0.7601], ["O", 0.1478, 0.6586, 0.593], ["O", 0.9072, 0.2078, 0.3327], ["O", 0.0877, 0.8149, 0.1852], ["O", 0.8047, 0.3833, 0.4336], ["Si", 0.6264, 0.9303, 0.6819], ["Si", 0.0563, 0.0111, 0.623], ["O", 0.1156, 0.1731, 0.324], ["O", 0.4324, 0.7938, 0.0583], ["O", 0.5689, 0.576, 0.7097], ["O", 0.3816, 0.5631, 0.1233], ["O", 0.5422, 0.2325, 0.7124], ["Si", 0.5975, 0.1458, 0.7965], ["Si", 0.5044, 0.1067, 0.0243], ["O", 0.8141, 0.2881, 0.009], ["Si", 0.6177, 0.7869, 0.49], ["Al", 0.5686, 0.0019, 0.3388], ["O", 0.5459, 0.6842, 0.4447], ["Si", 0.3459, 0.4452, 0.0617], ["O", 0.1141, 0.2753, 0.7242], ["Al", 0.8007, 0.8464, 0.4138], ["Si", 0.7529, 0.4503, 0.3285], ["O", 0.4022, 0.55, 0.3418], ["O", 0.191, 0.9665, 0.308], ["Si", 0.88, 0.6573, 0.2358], ["O", 0.9195, 0.0678, 0.6669], ["Si", 0.8909, 0.1792, 0.0324], ["O", 0.7638, 0.9118, 0.1725], ["O", 0.1409, 0.6659, 0.0229], ["O", 0.7122, 0.0015, 0.6114], ["Si", 0.5607, 0.4637, 0.967], ["O", 0.6239, 0.406, 0.0687], ["Si", 0.6522, 0.7772, 0.8655], ["O", 0.2782, 0.1065, 0.4641], ["Si", 0.1144, 0.686, 0.158], ["O", 0.4067, 0.2635, 0.5409], ["Si", 0.7107, 0.037, 0.1522], ["Si", 0.3466, 0.6227, 0.2445], ["O", 0.0018, 0.0202, 0.2197], ["O", 0.182, 0.5646, 0.8031], ["O", 0.5421, 0.5981, 0.9846], ["O", 0.4385, 0.4114, 0.9628], ["Si", 0.4179, 0.2776, 0.6757], ["Si", 0.4793, 0.8151, 0.186], ["O", 0.8158, 0.4972, 0.0505], ["O", 0.7957, 0.5311, 0.7055], ["O", 0.4875, 0.4946, 0.5272], ["O", 0.7478, 0.7579, 0.5151], ["O", 0.7991, 0.1791, 0.5199], ["Si", 0.362, 0.2348, 0.1899], ["O", 0.1454, 0.0626, 0.7084], ["O", 0.9794, 0.2956, 0.5392], ["O", 0.4009, 0.7422, 0.2623], ["O", 0.5531, 0.8537, 0.596], ["O", 0.9338, 0.5895, 0.8756], ["O", 0.3214, 0.2092, 0.7353], ["O", 0.336, 0.3638, 0.1614], ["Si", 0.1958, 0.1759, 0.774], ["Si", 0.8183, 0.0531, 0.5546], ["Si", 0.8679, 0.161, 0.7842], ["O", 0.8121, 0.0959, 0.0929], ["O", 0.2613, 0.1663, 0.1404], ["O", 0.3358, 0.652, 0.9146], ["O", 0.7006, 0.8247, 0.9828], ["O", 0.6686, 0.0809, 0.2744], ["O", 0.6958, 0.8463, 0.7636], ["Si", 0.9251, 0.5694, 0.7402], ["Si", 0.3947, 0.1687, 0.4406], ["O", 0.5592, 0.1772, 0.9234], ["Si", 0.2269, 0.6471, 0.7078], ["Si", 0.7169, 0.8024, 0.1149], ["O", 0.2111, 0.6371, 0.2407], ["O", 0.0017, 0.6195, 0.1869], ["O", 0.2318, 0.4708, 0.9925], ["O", 0.4139, 0.411, 0.7104], ["O", 0.519, 0.7631, 0.8604], ["O", 0.0765, 0.0454, 0.4961], ["O", 0.6094, 0.0254, 0.0611], ["O", 0.8977, 0.2807, 0.7435], ["O", 0.9262, 0.1307, 0.9027], ["O", 0.646, 0.4449, 0.8569], ["O", 0.381, 0.2324, 0.3246], ["Si", 0.8748, 0.2677, 0.4538], ["Si", 0.1681, 0.072, 0.3963], ["Al", 0.2526, 0.08, 0.0189], ["Si", 0.4537, 0.5233, 0.6562], ["O", 0.5576, 0.0209, 0.7608], ["O", 0.9911, 0.2071, 0.1221], ["O", 0.4806, 0.1962, 0.1289], ["O", 0.4825, 0.9378, 0.2376], ["O", 0.6238, 0.4907, 0.353], ["O", 0.9557, 0.6892, 0.6903], ["O", 0.8661, 0.9657, 0.4617], ["Si", 0.1181, 0.9449, 0.1905], ["Si", 0.0037, 0.1536, 0.2473], ["O", 0.8157, 0.6997, 0.1092], ["O", 0.7355, 0.1465, 0.7861], ["Si", 0.4522, 0.6998, 0.9593], ["Si", 0.7576, 0.3883, 0.0866], ["Si", 0.2176, 0.5893, 0.9345], ["Si", 0.0016, 0.3307, 0.6724], ["O", 0.0376, 0.8791, 0.6254], ["O", 0.8205, 0.5601, 0.298], ["O", 0.4971, 0.08, 0.4417], ["O", 0.8723, 0.7682, 0.3113]]}, "notes_on_the_results": {"known_limit": "Against 12 measured cases on GaN and SiC, ten of this method's conduction edges were within about 0.8 eV, as often high as low. MgO's was about 3 eV too low, and that of an oxide of Al and Ti 1.5 eV too high. So a change in the barrier for electrons between insulators was no better than predicting none. "}, "run_times": ["r²SCAN and HSE06 on the channel's crystal in our DFT code (4 atoms): 11 s on 16 vCPUs (Intel Xeon).", "melt, quench and vibrations of the glass with PET-MAD, 6 runs (118 atoms): 2,426 to 2,746 s each on 4 vCPUs (AMD EPYC).", "r²SCAN relaxation of the glass in our DFT code, 6 runs (118 atoms): 82 to 181 s each on 16 vCPUs (AMD EPYC, Intel Xeon).", "levels of the glass in our DFT code, once with HSE06 and twice with dielectric-dependent PBE0, 6 runs (118 atoms): 219 to 574 s each on 16 vCPUs (AMD EPYC, Intel Xeon).", "melt and quench of the insulator on the channel with PET-MAD, 10 runs (298 atoms): 605 to 1,744 s each on 16 vCPUs (AMD EPYC, Intel Xeon).", "r²SCAN relaxation of the stack in our DFT code, 10 runs (388 atoms): 229 to 1,072 s each on 16 vCPUs (AMD EPYC, Intel Xeon)."]}